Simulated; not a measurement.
{"formula": "Ti4CoRh3", "space_group": "P4/mmm", "property": "Bader charges", "method": {"name": "r²SCAN, with Bader's analysis of the density", "program": "our DFT code", "known_error": "In our tests on over 100 crystals, our DFT code's and VASP's mean charges of an element differed by 0.01 e in the median, and by about 0.3 e at most, in perchlorates, where our DFT code's match a calculation with all the electrons."}, "notes": ["Sites are numbered by element in the order of the structure's list, and are given only where an element's atoms differ by 0.05 e or more.", "A Bader charge is not an oxidation state: in a salt it's usually smaller, and in an alloy it also counts how the atoms share the space.", "Our own script averages the atoms' charges, and gives any maximum of the density on a bond between two like atoms of a non-metal or metalloid to those atoms.", "Electrons between the atoms, as in an electride, count as an atom's unless the density has a maximum there.", "The remaining notes are on the crystal's structure and ground state.", "r²SCAN puts the magnetic metals Cr, Fe and Co too low in energy beside many of their compounds, so one that has been made can seem unstable, most of all where that element is among its competing phases.", "r²SCAN can give a metal moments that are too large, or that the real one lacks, and can choose the wrong order."], "structure": {"cell": {"a": 2.976, "c": 12.991}, "sites": [["Ti", "2g", 0, 0, 0.1153], ["Ti", "2g", 0, 0, 0.371], ["Co", "1c", 0.5, 0.5, 0], ["Rh", "1d", 0.5, 0.5, 0.5], ["Rh", "2h", 0.5, 0.5, 0.2403]], "relaxed_in": "r²SCAN", "starting_structure": "a calculated one from the Alexandria database"}, "values": {"mean_charges_e": {"Ti": 1.4, "Co": -1.25, "Rh": -1.45}, "charges_of_unlike_sites_e": {"Ti1": 1.37, "Ti2": 1.44}, "mean_basin_volumes_Å3": {"Ti": 9.7, "Co": 16.4, "Rh": 20.0}}, "ground_state": {"method": "r²SCAN", "program": "our DFT code", "energy_above_hull_meV_per_atom": 16, "magnetic_order": "ferromagnetic"}, "run_times": {"this_property": ["Our DFT code, r²SCAN single point with Bader charges (8 atoms, 1,024 k-points, spin-polarised): 2.3 min on 4 vCPUs (AMD EPYC)."]}}